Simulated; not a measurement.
{"formula": "InTiIrO6", "space_group": "P4_2nm", "property": "orbital make-up of the electronic states", "method": {"name": "r²SCAN, with Löwdin's projections of the states", "program": "our DFT code", "known_error": "In our tests on 61 crystals, our DFT code and VASP agreed within 0.05 eV on a centre and 1 point on a share nine times in ten, but another choice of orbitals often changes a share by 10 to 60% of itself, and typically moves a centre by 0.1 eV, or by 0.3 for an early metal's d and 0.7 for a metal's p."}, "notes": ["Our DFT code projects the states on free atoms' orbitals, made orthogonal by Löwdin's method, and our own script averages over energy, so counts and shares are approximate.", "A shell's centre is the mean energy of the middle 80% of its filled states, over all its element's atoms, and its marks are the means around their 10% and 90% points. Its count includes its share of the bonds, so a formally empty shell has one too.", "What a shell has below the lowest energy that is counted, as in the 2s bands of N, O and F, is left out, so its count can be short.", "Energies are from the valence-band top, and states are counted down to −12 eV, or −17 for In 5s. A shell may have gaps between its marks, so its centre is a mean and needn't be a level. Weight in a distant band can pull a mark far out, and the centre too.", "The shares of the highest filled and the lowest empty state are means over any states that are degenerate with them. Those within 0.3 eV can differ, since a flatter band nearby can outweigh that state.", "The rest of the states lies in shells that aren't named, such as most elements' outer s, or in no orbital, as between the atoms. Most metals' empty p shells aren't projected on, so their neighbours' counts and shares take in part of that weight.", "These states are calculated without spin–orbit coupling, which would split In 5p and Ir 5d.", "The remaining notes are on the crystal's structure and ground state.", "The magnetic orders were compared without spin–orbit coupling, which is strong on Ir, and can change which is lowest.", "r²SCAN can choose the wrong magnetic order, or give one to a crystal that really has none."], "caution": "The crystal's structure or ground state is in some doubt; see the notes after the results.", "structure": {"cell": {"a": 4.655, "c": 9.427}, "sites": [["In", "2a", 0, 0, 0], ["Ti", "2a", 0, 0, 0.3341], ["Ir", "2a", 0, 0, 0.6665], ["O", "4c", 0.1803, 0.1803, 0.4983], ["O", "4c", 0.2032, 0.2032, 0.8211], ["O", "4c", 0.2091, 0.2091, 0.1783]], "relaxed_in": "r²SCAN", "starting_structure": "a calculated one from the Alexandria database"}, "values": {"filled_shells": {"In 5s": {"electrons_per_atom": 0.5, "centre_eV": -5.88, "lower_mark_eV": -7.7, "upper_mark_eV": -1.9}, "In 5p": {"electrons_per_atom": 0.6, "centre_eV": -4.63, "lower_mark_eV": -6.9, "upper_mark_eV": -1.8}, "Ti 3d": {"electrons_per_atom": 1.9, "centre_eV": -4.06, "lower_mark_eV": -6.6, "upper_mark_eV": -1.4}, "Ir 5d": {"electrons_per_atom": 6.3, "centre_eV": -4.1, "lower_mark_eV": -7.0, "upper_mark_eV": -0.3}, "O 2p": {"electrons_per_atom": 4.9, "centre_eV": -3.58, "lower_mark_eV": -6.5, "upper_mark_eV": -1.3}}, "shares_within_0.3_eV_of_the_valence_band_top_percent": {"O 2p": 47, "Ir 5d": 46, "Ti 3d": 3, "In 5s": 1, "In 5p": 1, "the rest": 2}, "shares_within_0.3_eV_of_the_conduction_band_bottom_percent": {"Ir 5d": 53, "O 2p": 35, "Ti 3d": 9, "In 5p": 1, "In 5s": 1, "the rest": 2}, "shares_of_the_highest_filled_state_percent": {"Ir 5d": 53, "O 2p": 37, "Ti 3d": 5, "In 5s": 1, "the rest": 3}, "shares_of_the_lowest_empty_state_percent": {"Ir 5d": 54, "O 2p": 30, "Ti 3d": 10, "In 5s": 2, "In 5p": 1, "the rest": 3}}, "ground_state": {"method": "r²SCAN", "program": "our DFT code", "energy_above_hull_meV_per_atom": 58, "magnetic_order": "antiferromagnetic"}, "notes_on_the_results": {"notes": ["The remaining notes are on the crystal's structure and ground state.", "The ground state's band edges weren't searched for again with spin–orbit coupling, so its gap with that may be too wide.", "Without a U, the gap in r²SCAN of a compound with moments on an open d shell can be several times too narrow.", "By the formula's charges, its Ir has four 5d electrons, and in an octahedron spin–orbit coupling usually leaves such an ion with no moment (J = 0). So the real crystal may well have no moments on Ir, and no order of them. In our tests K₂OsBr₆ and Ba₂YIrO₆ kept their moments even with the coupling, though both are really non-magnetic (Warzanowski et al., doi:10.1103/PhysRevB.108.125120, 2023; and Hammerath et al., arXiv:1707.06027, 2017)."]}, "run_times": {"this_property": ["Our DFT code, r²SCAN single point with density of states (36 atoms, 75 k-points, 486-point k-mesh for the density of states, spin-polarised): 4.3 min on 16 vCPUs (Intel Xeon)."]}}